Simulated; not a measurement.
{"formula": "TaNb2C2", "space_group": "Immm", "property": "plasma frequency and Fermi velocity", "method": {"name": "r²SCAN", "program": "The DFT code and BoltzTraP2 26.3.1", "known_error": "In our tests on 28 metals, its plasma frequencies missed the measured ones by 13% in the median and were mostly too high, most of all in the magnets Fe and FeSn, at 1.7 and 2.6 times the measured."}, "notes": ["BoltzTraP2 interpolated the bands from 454 irreducible k-points. The sums over the Fermi surface are at 300 K, without spin–orbit coupling. The plasma frequency is Drude's, unscreened. All electrons are taken to have one mean free path λ, which isn't calculated. Correlations that make electrons heavier are left out."], "values": {"plasma_frequency_eV": 4.49, "rms_fermi_velocity_1e5_m_per_s": 5.47, "resistivity_times_mean_free_path_1e-16_ohm_m2": 14.4, "lowest_plasma_frequency_eV": 3.12, "highest_plasma_frequency_eV": 6.29, "resistivity_times_mean_free_path_along_best_axis_1e-16_ohm_m2": 8.02, "resistivity_times_mean_free_path_along_worst_axis_1e-16_ohm_m2": 25.2}, "structure": {"cell": {"a": 3.106, "b": 4.499, "c": 9.339}, "sites": [["Ta", "2a", 0, 0, 0], ["Nb", "4i", 0, 0, 0.3243], ["C", "4j", 0.5, 0, 0.1662]], "relaxed_in": "r²SCAN", "starting_structure": "a calculated one from the Alexandria database"}, "ground_state": {"method": "r²SCAN", "program": "dft", "energy_above_hull_meV_per_atom": 42, "magnetic_order": "none"}, "notes_on_the_results": {"notes": ["The plasma frequency is 6.29 eV along a, 3.33 along c and 3.12 along b, with a root mean square of 4.49. On their own k-mesh, these sums have 0.34 states per eV and atom at the Fermi level.", "The resistivity times λ is 8.02 × 10⁻¹⁶ Ω m² along a, 23.0 along c and 25.2 along b, with a harmonic mean of 14.4."]}, "run_times": {"this_property": ["r²SCAN single point with band energies, 3 runs (5 atoms, 648 k-points): from 11 s (bands at 192 k-points) to 14 s (bands at 454 k-points) on 4 vCPUs (AMD EPYC), summing to 37 s.", "BoltzTraP2, band interpolation and Boltzmann transport, 2 runs (5 atoms, 3 bands): 10 s (192 irreducible k-points) and 10 s (454 irreducible k-points) on 4 vCPUs (AMD EPYC).", "Together these used 3.8 vCPU-minutes."]}}